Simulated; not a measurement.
{"formula": "SrPdIn6", "space_group": "P4/mmm", "property": "relaxed structure and formation energy", "method": {"name": "r²SCAN", "program": "dft", "known_error": "On alloys and other crystals with few anions or none in our tests, it missed measured formation enthalpies by 0.05 eV per atom and volumes by 1.5% on average. Its competing phases and elements may have used one too. Put on one zero, their energies agreed within 0.13 meV per atom in nine of ten, but about one magnetic run in fifty ended in another state."}, "notes": ["A learned potential took the relaxation's first steps, and DFT finished it. No distortion of lower symmetry was looked for, except any that an order of spins or orbitals brings, so the crystal may be unstable against one.", "The hull is built from a list of measured and predicted phases of these elements, in the same method. Most of those were relaxed by a learned potential and then loosely by DFT, which in a few left the potential's cell as it was.", "In our tests the cohesive energies of 22 transition metals missed by 0.4 eV per atom on average, and a compound carries its elements' errors in proportion.", "The states at the Fermi level are averaged over about 0.1 eV.", "A label such as In1 counts that element's sites, in the structure's order.", "Our list of phases has no other structure of this formula, so none was compared."], "values": {"formation_energy_eV_per_atom": -0.437, "energy_above_hull_meV_per_atom": 5, "cohesive_energy_eV_per_atom": 2.97, "band_gap_eV": 0.0, "states_at_fermi_level_per_eV_per_atom": 0.31, "unenhanced_sommerfeld_coefficient_mJ_per_K2_per_mol_of_atoms": 0.74, "density_g_per_cm3": 7.06, "volume_Å3_per_atom": 25.96, "magnetic_order": "none", "dimensions_of_bonding": 3, "is_polar": false, "nearest_neighbours_Å": {"In–In": 2.76, "Pd–In": 2.81, "Sr–In": 3.63}, "neighbours": {"Sr": "16 In (8 at 3.63 and 8 at 3.91 Å)", "Pd": "8 In at 2.81 Å [cube]", "In1": "5 In (1 at 2.76 and 4 at 2.94 Å) and 4 Sr at 3.63 Å", "In2": "2 Pd at 2.81 Å, 7 In (2 at 2.94, 1 at 3.00 and 4 at 3.35 Å) and 2 Sr at 3.91 Å"}, "lowest_mixture_of_other_formulas": [{"formula": "SrIn4", "space_group": "I4/mmm", "share_of_atoms": 0.521, "formation_energy_eV_per_atom": -0.407, "structure_is_from": "the Materials Project"}, {"formula": "Pd3In7", "space_group": "Im-3m", "share_of_atoms": 0.417, "formation_energy_eV_per_atom": -0.458, "structure_is_from": "the Materials Project"}, {"formula": "SrIn2", "space_group": "P6_3/mmc", "share_of_atoms": 0.062, "formation_energy_eV_per_atom": -0.621, "structure_is_from": "the Materials Project"}], "energy_above_that_mixture_meV_per_atom": 5}, "structure": {"cell": {"a": 4.744, "c": 9.228}, "sites": [["Sr", "1a", 0, 0, 0], ["Pd", "1b", 0, 0, 0.5], ["In", "2h", 0.5, 0.5, 0.1496], ["In", "4i", 0, 0.5, 0.3372]], "relaxed_in": "r²SCAN", "before_relaxation": {"source": "a calculated one from the Alexandria database", "space_group": "P4/mmm", "cell": {"a": 4.821, "c": 9.231}, "sites": [["Sr", "1a", 0, 0, 0], ["Pd", "1b", 0, 0, 0.5], ["In", "2h", 0.5, 0.5, 0.1499], ["In", "4i", 0, 0.5, 0.3369]]}}, "notes_on_the_results": {"notes": ["The formation energy is relative to fcc Sr (ferromagnetic in r²SCAN, unlike the real metal; the moments lower it by about 8 meV per atom), fcc Pd (ferromagnetic in r²SCAN, unlike the real metal; the moments lower it by about 10 meV per atom) and tetragonal In.", "The relaxed crystal is itself among the listed phases, one from Alexandria.", "No moments survive from a start with parallel spins."]}, "run_times": {"relaxation_and_ground_state": ["The learned potential PET-MAD, first guess at the structure, which DFT may not use (8 atoms): 17 s on 4 vCPUs (Intel Xeon).", "r²SCAN single point, 4 runs (8 atoms): from 8 s (192 k-points, light settings) to 15 s (432 k-points) on 4 vCPUs (AMD EPYC), summing to 44 s.", "r²SCAN relaxation (8 atoms, 192 k-points, 5 steps): 20 s on 4 vCPUs (AMD EPYC).", "r²SCAN relaxation (8 atoms, 432 k-points, 4 steps): 11 s on 16 vCPUs (AMD EPYC).", "r²SCAN single point with band energies (8 atoms, 216 k-points, bands at 121 k-points): 7 s on 16 vCPUs (AMD EPYC).", "Together these used 10 vCPU-minutes."]}}